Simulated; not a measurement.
{"material": "amorphous ZrO₂", "defect": "interstitial Na", "method": "These results are calculated by density functional theory, in the hybrid HSE06 unless a key names another functional. The film is modelled by 6 periodic cells, with no surface, which were chosen from 12 for a low energy and a wide gap. First the learned potential PET-MAD-S 1.6 quenched them from the melt at about 70 K/ps, with springs to keep hot anions from pairing. r²SCAN then aged each by keeping whichever of over 100 local disturbances lowered it, and r²SCAN+rVV10 relaxed it to zero stress. Plain r²SCAN then relaxed its atoms once more. Each site is a random hollow of a cell. The film only relaxes about the defect, and isn't melted or annealed with it, so an impurity that was there during growth may be bonded otherwise. The search can move the defect by a bond or more, and to another place at each charge. Our plane-wave PAW DFT code relaxed each charge at fixed volume and spin, first in r²SCAN (500 eV) from distorted starts and from the neighbouring charges' structures, and then in HSE06 (450 eV) from the best of those, at Γ. Spin–orbit coupling and zero-point motion are left out. Charged cells have Kumagai and Oba's correction, and vertical levels that of Gake et al., both in our own code, with the film's dielectric constants from perturbation theory in r²SCAN, at Γ in one to three of its cells.", "known_error": "In our tests, mostly on vacancies, H and main-group guests in oxides and nitrides, a site's thermodynamic level in HSE06 moved by 0.05 eV in VASP at the same structures (root mean square), by 0.2 in a cell four times as large, and by 0.2 with 60% more starts, which moved a mean of six sites by 0.1. Most hardly moved, and a few by 1 eV or more. Those starts moved HSE06's vertical levels by 0.4 eV, and formation energies in both HSE06 and r²SCAN by 0.2, apart from two sites in Si₃N₄. Where we compared them, HSE06's gaps of such cells lay from about 1.5 eV under measured ones (SiO₂ and AlN) to about 1 over (Nb₂O₅), so whether a level near an edge is in a real film's gap isn't settled.", "check_against_measurements": "In HSE06, eleven vertical levels in amorphous oxides were 0.9 eV from measured absorption, photoemission and detrapping energies (root mean square), which misses our bar of 0.6, though an absorption also has the attraction that these leave out. The error in a change was 1.2 eV, against 2.1 for predicting none. HSE06's thermodynamic levels in two silicate glasses failed against redox potentials in melts: under 80% of pairs were in order, and changes were worse than predicting none. A melt compensates each charge and these cells don't, and the errors follow the defect's charge, by about 1 eV for each unit.", "definitions": "A level is the Fermi level at which two relaxed charges are equal in energy, whatever barrier lies between them. A vertical level keeps the atoms of its first charge, and has no attraction between electron and hole. Each method's edges are its own highest filled and lowest empty levels of the same cell with nothing added. They can be tail states, and they and the film's own traps can lie on the miscoordinated atoms that a fast quench leaves. U is the level at which a charge gains an electron less that at which it loses one. It is given only at sites where every carrier is on or beside the defect, and the spin on the Na changes in both steps with no bond between anions made or broken, so its mean needn't be the difference of the mean levels. A carrier counts as spread if under about half of it lies in a sphere of 15 atoms' volume. So small a cell can't hold a shallow, hydrogen-like state. A state with no unpaired electron is spin-restricted. Each method has its own state of each charge, which is the lowest that it found, except that one with a spread carrier has to be 0.7 eV lower to count, and one with a carrier trapped elsewhere 0.5 eV. Charges that weren't tried can be lower, as the film itself can trap further carriers. A bond is any contact within 0.45 Å of the covalent radii's sum that no third atom bridges at over 80°. Formation energies have the Fermi level at the method's own valence edge, and exchange atoms with bcc Na. They leave out what the glass itself gained, where undoing the defect shows a gain. If the Na held all the change, its formal valence would be the charge.", "charges_tried": ["+1", "0"], "sites": 6, "levels": [{"charges": "+1/0", "above_valence_edge_in_hse06_ev": {"mean": 4.58, "standard_deviation": 0.19, "sites": 6}, "below_conduction_edge_in_hse06_ev": {"mean": 0.63, "standard_deviation": 0.12, "sites": 6}, "above_valence_edge_by_site_in_hse06_ev": [4.57, 4.78, 4.71, 4.26, 4.68, 4.5], "above_valence_edge_where_all_carriers_are_on_or_beside_the_defect_in_hse06_ev": {"mean": 4.71, "sites": 1}, "above_valence_edge_in_r2scan_ev": {"mean": 3.7, "standard_deviation": 0.19, "sites": 6}, "notes_on_hse06": ["At 5 of the 6 sites a carrier lies mainly on the film's atoms beyond the defect's first neighbours at charge 0, in a trap that the film has anyway or that the defect made.", "At 1 of the 6 sites the spin changes on the atoms beside the Na, and hardly on the Na itself."]}], "vertical_levels": [{"from_charge": "0", "to_charge": "+1", "above_valence_edge_in_hse06_ev": {"mean": 3.85, "sites": 1}, "below_conduction_edge_in_hse06_ev": {"mean": 1.29, "sites": 1}, "above_valence_edge_by_site_in_hse06_ev": [null, null, 3.85, null, null, null], "notes_on_hse06": ["At 5 of the 6 sites there is no value, as a carrier lay away from the defect, the orbital nearest the gap wasn't the defect's, the changed state wasn't found on it, or a calculation failed. The mean leaves such sites out."]}], "states_in_hse06": [{"charge": "+1", "sites_where_it_is_the_lowest_of_the_charges_tried_somewhere_in_the_gap": 6, "sites_by_unpaired_electrons": {"0": 6}, "bonds_of_the_added_Na": {"O": {"mean_number": 6.0, "mean_length_angstrom": 2.37}}, "formation_energy_in_r2scan_ev": {"mean": -3.32, "standard_deviation": 0.61, "sites": 6}}, {"charge": "0", "sites_by_where_its_carriers_lie": {"some trapped elsewhere in the film": 5, "on or beside the defect": 1}, "sites_where_it_is_the_lowest_of_the_charges_tried_somewhere_in_the_gap": 6, "sites_by_unpaired_electrons": {"1": 6}, "sites_by_element_with_most_spin": {"Zr": 6}, "the_guests_spin_and_bonds_are_of": "the 1 of these sites with no carrier elsewhere", "spin_on_the_added_Na_where_the_state_has_unpaired_electrons": {"mean": 0.02, "sites": 1}, "bonds_of_the_added_Na": {"O": {"mean_number": 6.0, "mean_length_angstrom": 2.36}}, "formation_energy_in_r2scan_ev": {"mean": 0.37, "standard_deviation": 0.65, "sites": 6}}], "film": {"cells": 6, "atoms_in_a_cell": {"O": 72, "Zr": 36}, "atoms_of_all_its_cells_by_number_of_bonds_in_r2scan": {"O": {"2": 12, "3": 262, "4": 156, "5": 2}, "Zr": {"5": 6, "6": 79, "7": 109, "8": 21, "9": 1}}, "density_in_r2scan_rvv10_g_per_cm3": 5.51, "static_dielectric_constant_in_r2scan": 21.55, "electronic_dielectric_constant_in_r2scan": 4.72, "gap_in_hse06_ev": 5.21, "gap_in_r2scan_ev": 4.05, "cells_found_to_trap_one_hole_stably_with_nothing_added_in_hse06": "6 of 6", "level_of_that_hole_above_valence_edge_in_hse06_ev": {"mean": 0.97, "standard_deviation": 0.06, "sites": 6}, "cells_found_to_trap_one_electron_stably_with_nothing_added_in_hse06": "6 of 6", "level_of_that_electron_above_valence_edge_in_hse06_ev": {"mean": 4.61, "standard_deviation": 0.12, "sites": 6}}, "run_times": ["a batch of r²SCAN relaxations in our DFT code, 53 runs (108 to 109 atoms): 10 to 637 s each on 16 vCPUs (AMD EPYC, Intel Xeon).", "a batch of HSE06 relaxations in our DFT code, 26 runs (108 to 109 atoms): 35 to 677 s each on 16 vCPUs (AMD EPYC).", "a batch of HSE06 single points in our DFT code (109 atoms): 43 s on 16 vCPUs (AMD EPYC)."]}